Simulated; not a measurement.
{"formula": "ZrTi2SnC", "space_group": "P4/mmm", "property": "electric field gradients and quadrupole couplings", "method": {"name": "r²SCAN", "program": "dft", "known_error": "In our tests on 74 crystals, none a known magnet or with a U, 83 quadrupole couplings lay typically 10% from the measured ones, but small ones can be far off, and in four salts with nearly degenerate d orbitals Fe's Mössbauer splittings were mostly 1.6 to 3 times too large."}, "notes": ["The gradients are for atoms at rest. Vzz is the tensor's principal value of largest size. A coupling is the size of eQVzz/h, for the isotope's tabulated quadrupole moment Q (Stone, IAEA, INDC(NDS)-0833, 2021).", "Spin–orbit coupling is left out, which can move the gradients at and beside Sn. In our tests it moved some heavy elements' by next to nothing, and Bi's in Bi₂Se₃ by over half.", "The gradients are those of the magnetic state, whose order, uneven filling of the orbitals or slight distortion can give a site a gradient or an asymmetry that the structure's symmetry forbids. Where it makes a site's atoms differ, the largest is given. An NQR line leaves out the hyperfine field of that order, which would split it."], "caution": "Some of these results are doubtful; see the notes after them.", "structure": {"cell": {"a": 4.223, "c": 4.64}, "sites": [["Zr", "1a", 0, 0, 0], ["Ti", "2e", 0, 0.5, 0.5], ["Sn", "1c", 0.5, 0.5, 0], ["C", "1b", 0, 0, 0.5]], "relaxed_in": "r²SCAN", "starting_structure": "a calculated one from the Alexandria database"}, "values": {"sites": {"Zr": {"Vzz_1e21_V_per_m2": -19.6, "asymmetry": 0.03, "isotope": "91Zr", "quadrupole_coupling_size_MHz": 83.5, "highest_NQR_line_MHz": 25.1}, "Ti": {"Vzz_1e21_V_per_m2": -11.9, "asymmetry": 0.34, "Vzz_axis": "at right angles to c (towards a neighbouring C)", "isotope": "49Ti", "quadrupole_coupling_size_MHz": 71.0, "highest_NQR_line_MHz": 15.0}, "Sn": {"Vzz_1e21_V_per_m2": 7.13, "asymmetry": 0.11}, "C": {"Vzz_1e21_V_per_m2": 0.67, "asymmetry": 0.02}}}, "ground_state": {"method": "r²SCAN", "program": "dft", "energy_above_hull_meV_per_atom": 97, "magnetic_order": "antiferromagnetic"}, "notes_on_the_results": {"notes": ["At Zr, Sn and C, a coarser mesh of k-points may change the gradient by up to a quarter, or by 0.04 × 10²¹ V/m² where it is small.", "The remaining notes are on the crystal's structure and ground state.", "Only some starts reach its moments, and DFT often gives such a metal moments that the real one lacks, so this one's may not be real."]}, "run_times": {"this_property": ["r²SCAN single point with electric field gradients, 2 runs (10 atoms, spin-polarised): 49 s (1,120 k-points) and 1.7 min (2,340 k-points) on 16 vCPUs (AMD EPYC)."]}}